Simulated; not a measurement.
{"formula": "ScHf2Fe4Ge4", "space_group": "Immm", "property": "altermagnetism and spin splitting", "method": {"name": "r²SCAN", "program": "dft", "known_error": "Its classing of a given order agreed with a second analysis for all 137 antiferromagnets in our tests, so it is as sure as the calculated order and structure."}, "notes": ["The values leave out spin–orbit coupling.", "The remaining notes are on the crystal's structure and ground state.", "r²SCAN puts the magnetic metals Cr, Fe and Co too low in energy beside many of their compounds, so one that has been made can seem unstable, most of all where that element is among its competing phases.", "r²SCAN can give a metal moments that are too large, or that the real one lacks, and can choose the wrong order."], "caution": "The crystal's structure or ground state is in some doubt; see the notes after the results.", "values": {"is_altermagnet": false, "largest_spin_moment_within_a_sphere_μB": 2.37, "best_other_order_less_best_altermagnet_meV_per_magnetic_atom": -5.0}, "structure": {"cell": {"a": 3.961, "b": 6.626, "c": 12.981}, "sites": [["Sc", "2a", 0, 0, 0], ["Hf", "4j", 0.5, 0, 0.3728], ["Fe", "8l", 0, 0.3156, 0.3252], ["Ge", "4h", 0, 0.1956, 0.5], ["Ge", "4i", 0, 0, 0.221]], "relaxed_in": "r²SCAN", "starting_structure": "a calculated one from the Open Quantum Materials Database"}, "ground_state": {"method": "r²SCAN", "program": "dft", "energy_above_hull_meV_per_atom": 33, "magnetic_order": "antiferromagnetic"}, "notes_on_the_results": {"notes": ["In the calculated order, spins are parallel out to 2.44 Å, and opposed in half of the Fe–Fe pairs at 2.91 Å and in all at 3.96 Å. The real crystal's pattern can be another.", "It isn't an altermagnet, since a translation takes one spin's atoms to the other's, which makes the two spins' bands the same at every k-point. Of the orders that were searched, the best altermagnet lies 5 meV per Fe higher.", "The remaining notes are on the crystal's structure and ground state.", "In its magnetic order, a distortion shifts atoms by up to 0.02 Å, which is averaged out in the structure that is given."]}}